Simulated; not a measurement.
{"conductor": "Rh (fcc)", "boundary": "Σ3 (331)/(5 5 11)[1-10] asymmetric tilt boundary", "disorientation_deg": 60.0, "series": ["The resistance of grain boundaries in Rh (fcc): the misorientation of the (111) twin, on other planes through [1-10]", "The resistance of the Σ3 (331)/(5 5 11)[1-10] asymmetric tilt boundary in cubic conductors"], "method": "Landauer transmission at zero bias between two semi-infinite perfect crystals, from plane-wave PAW DFT in our DFT code, in r²SCAN, PBEsol and LAK (the meta-GGA of Lebeda, Aschebrock and Kümmel), all on one structure. The junction's potential comes from a slab of 174 atoms, with about 15 Å or more of each crystal, k-points that span 38 Å or more, a Gaussian smearing of 0.1 eV and no search for lower electronic states. Each crystal's potential comes from a bulk run of its own. The plane waves fade out smoothly around 450 eV in r²SCAN, 360 eV in PBEsol and 570 eV in LAK. The conductance per area, G, is averaged over the electrons' energies at 300 K, with the atoms at rest, and is summed over 356 inequivalent k-points in r²SCAN, which the program refined. With G₁ and G₂ the perfect crystals' ballistic conductances, the specific resistance is 1/G − (1/G₁ + 1/G₂)/2, a formula that takes the arriving electrons' directions to be randomised. 1 fΩ m² is 10⁻¹⁵ Ω m². In r²SCAN, PBEsol and LAK we left out the program's second self-consistent run, at 300 K and on refined k-points.", "structure_found_by": "The clean boundary is flat, ordered and at 0 K. 735 trials on interatomic potentials, ranked by the learned potential PET-MAD, proposed its forms. r²SCAN relaxed the best in a periodic bicrystal, whose boundaries are about 15 Å apart, and this is the lowest that ended soundly, or the simplest that ties with it. It was then set between two perfect crystals at r²SCAN's lattice, which were held at the offset of that bicrystal's grains, and r²SCAN relaxed the 21 Å between them again, in a slab with about 7 Å or more of each.", "tests": "On 15 ordered grain boundaries in 11 conductors, 25 Å of each crystal in the slab changed the resistance by at most 0.5%. Relaxing a region about 10 Å thicker around each of those boundaries changed its resistance by at most 2%. As a second code, SIESTA with TBtrans repeated 200 of our smaller ordered boundaries in PBEsol, on the same structures and by the same formula. Of those, 95 had a guest, and 183 were drawn at random. It gave no result on 2 more. Our DFT code's whole resistance differed from SIESTA's by a median 1.3%, and by at most 20%.", "lab_check": "This method missed its lab check. As a share of what measured polycrystals show for each boundary crossed, which is itself uncertain by up to twofold, the median resistance of clean coincidence boundaries was about 90% in Al, 20% in Cu and 20% in Ni. Against less certain measurements it was about 50% in Au and 80% in Mo. Aluminium's coherent twin resisted 9 times as much as in its one measurement, in each of two programs. Earlier studies by this method missed too, as real boundaries in bulk metals resisted more than the calculated ones.", "results": {"r²SCAN": {"specific_resistance_fOhm_m2": 0.192, "conductance_per_fOhm_m2": 1.598, "perfect_crystal's_ballistic_conductance_per_fOhm_m2": {"lower grain": 2.29, "upper grain": 2.33}, "percent_of_channels_reflected": {"lower grain": 30.1, "upper grain": 31.4}, "percent_that_must_reflect_for_want_of_a_channel_at_the_same_wavevector_of_this_cell": {"lower grain": 3.0, "upper grain": 4.0}, "program's_estimate_of_the_k_sum's_error_in_the_conductance_percent": 0.7}, "PBEsol": {"specific_resistance_fOhm_m2": 0.198, "conductance_per_fOhm_m2": 1.577, "perfect_crystal's_ballistic_conductance_per_fOhm_m2": {"lower grain": 2.27, "upper grain": 2.31}, "percent_of_channels_reflected": {"lower grain": 30.5, "upper grain": 31.8}, "percent_that_must_reflect_for_want_of_a_channel_at_the_same_wavevector_of_this_cell": {"lower grain": 3.0, "upper grain": 5.0}, "program's_estimate_of_the_k_sum's_error_in_the_conductance_percent": 0.7}, "LAK": {"specific_resistance_fOhm_m2": 0.184, "conductance_per_fOhm_m2": 1.632, "perfect_crystal's_ballistic_conductance_per_fOhm_m2": {"lower grain": 2.31, "upper grain": 2.35}, "percent_of_channels_reflected": {"lower grain": 29.4, "upper grain": 30.5}, "percent_that_must_reflect_for_want_of_a_channel_at_the_same_wavevector_of_this_cell": {"lower grain": 3.0, "upper grain": 4.0}, "program's_estimate_of_the_k_sum's_error_in_the_conductance_percent": 0.9}}, "range_across_methods_as_percent_of_their_mean": 7.4, "resistivity_that_one_such_boundary_across_a_line_every_10_nm_would_add_uOhm_cm": {"r²SCAN": 1.92, "PBEsol": 1.98, "LAK": 1.84}, "copper_calculated_likewise": {"boundary": "Σ3 (331)/(5 5 11)[1-10] asymmetric tilt boundary", "specific_resistance_fOhm_m2": {"r²SCAN": 0.0954, "PBEsol": 0.0946, "LAK": 0.0989}, "this_boundary's_over_that": {"r²SCAN": 2.0, "PBEsol": 2.1, "LAK": 1.9}}, "the_boundary": {"about": "In r²SCAN, for the clean boundary in the periodic bicrystal. A bond joins atoms within 3.24 Å. An atom is disturbed if its neighbours lie, as a root mean square, over a tenth of the shortest bond from their places in either grain.", "lattice_constants_A": [3.801, 3.801, 3.801], "energy_J_m2": 0.673, "excess_volume_A3_per_A2": 0.16, "repeat's_area_A2": 47.2, "the_boundary's_plane_is": "no mirror or glide plane", "disturbed_atoms_per_nm2": 25.4, "net_bonds_missing_per_nm2": 8.5, "shortest_distances_A": {"bicrystal": {"Rh–Rh": 2.57}, "bulk": {"Rh–Rh": 2.69}}}, "its_electrons": {"method": "r²SCAN", "percent_reflected_at_0.15_eV_below_the_Fermi_level_at_it_and_0.15_eV_above": [32, 31, 30], "least_and_most_Bader_charge_e": {"between_the_crystals": {"Rh": [-0.03, 0.03]}, "in_the_lower_crystal": {"Rh": 0.0}}}, "structure": {"repeat_in_the_plane_A": [[2.6874, 0.0, 0.0], [-1.3437, 17.5714, 0.0]], "lower_crystal": {"fills_the_heights_below_A": 4.844, "vectors_A": [[-2.6874, 0.0, 0.0], [-1.3437, -5.8571, 0.0], [1.3437, 2.1579, 0.8719]], "atoms_A": [["Rh", 0.672, 8.786, 7.895]]}, "atoms_between_A": [["Rh", 2.016, 2.303, 5.269], ["Rh", -0.672, 14.031, 5.282], ["Rh", 0.672, 8.169, 5.269], ["Rh", 0.672, 4.463, 6.146], ["Rh", 0.672, 16.187, 6.172], ["Rh", -0.672, 10.332, 6.151], ["Rh", 2.016, 6.63, 7.005], ["Rh", 0.672, 0.766, 7.023], ["Rh", 0.672, 12.492, 7.023], ["Rh", 2.016, 2.92, 7.878], ["Rh", 0.672, 8.793, 7.879], ["Rh", -0.672, 14.643, 7.912], ["Rh", 0.672, 5.088, 8.743], ["Rh", -0.672, 10.955, 8.765], ["Rh", 0.672, 16.794, 8.795], ["Rh", 0.672, 1.37, 9.638], ["Rh", 2.016, 7.255, 9.619], ["Rh", 0.672, 13.113, 9.652], ["Rh", 2.016, 3.537, 10.47], ["Rh", 0.672, 9.421, 10.503], ["Rh", -0.672, 15.265, 10.565], ["Rh", 0.672, 5.69, 11.331], ["Rh", -0.672, 11.599, 11.39], ["Rh", 0.672, 17.391, 11.44], ["Rh", 0.672, 1.953, 12.194], ["Rh", 2.016, 7.849, 12.212], ["Rh", 0.672, 13.785, 12.306], ["Rh", 2.016, 4.097, 13.054], ["Rh", 0.672, 10.014, 13.097], ["Rh", -0.672, 16.033, 13.336], ["Rh", 0.672, 6.236, 13.923], ["Rh", -0.672, 12.174, 13.981], ["Rh", 2.016, 1.628, 14.401], ["Rh", 2.016, 8.373, 14.802], ["Rh", 0.672, 14.343, 14.891], ["Rh", 0.672, 3.821, 15.321], ["Rh", 0.672, 10.516, 15.681], ["Rh", 0.672, 16.902, 15.689], ["Rh", 2.016, 5.99, 16.206], ["Rh", -0.672, 12.662, 16.557], ["Rh", 0.672, 1.522, 16.698], ["Rh", 0.672, 8.166, 17.094], ["Rh", 0.672, 14.779, 17.423], ["Rh", 2.016, 3.708, 17.627], ["Rh", -0.672, 10.326, 17.978], ["Rh", -0.672, 16.908, 18.136], ["Rh", 0.672, 5.88, 18.515], ["Rh", 0.672, 12.479, 18.852], ["Rh", 2.016, 1.479, 19.065], ["Rh", 2.016, 8.046, 19.398], ["Rh", -0.672, 14.646, 19.696], ["Rh", 0.672, 3.632, 19.962], ["Rh", 0.672, 10.207, 20.281], ["Rh", 0.672, 16.803, 20.512], ["Rh", 2.016, 5.787, 20.844], ["Rh", -0.672, 12.368, 21.155], ["Rh", 0.672, 1.376, 21.401], ["Rh", 0.672, 7.945, 21.721], ["Rh", 0.672, 14.53, 22.003], ["Rh", 2.016, 3.527, 22.291], ["Rh", -0.672, 10.103, 22.597], ["Rh", -0.672, 16.684, 22.854], ["Rh", 0.672, 5.681, 23.167], ["Rh", 0.672, 12.263, 23.47], ["Rh", 2.016, 1.264, 23.737], ["Rh", 2.016, 7.838, 24.045], ["Rh", -0.672, 14.42, 24.331], ["Rh", 0.672, 3.417, 24.619], ["Rh", 0.672, 9.995, 24.915], ["Rh", 0.672, 16.574, 25.188], ["Rh", 2.016, 5.574, 25.487]], "upper_crystal": {"fills_the_heights_above_A": 25.639, "vectors_A": [[2.6874, 0.0, 0.0], [-1.3437, 17.5714, 0.0], [0.0, 6.5764, 0.2906]], "atoms_A": [["Rh", 2.016, 10.1, 22.588]]}}, "run_times": ["r²SCAN relaxation between two leads, in our DFT code (119 atoms): 18 s on one H100.", "r²SCAN transmission in our DFT code (174 atoms): 181 s on one H100.", "PBEsol transmission in our DFT code (174 atoms): 194 s on one H100.", "LAK transmission in our DFT code (174 atoms): 200 s on one H100."]}